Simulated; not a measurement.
{"formula": "Ba2CuGa", "space_group": "R3m", "property": "one free layer's structure and bands, and the energy to peel it off the crystal", "method": {"name": "r²SCAN+rVV10", "program": "dft", "known_error": "In our tests its exfoliation energies lay within the wide scatter of measurements for three crystals and 35% under the one measurement for a fourth, and of gapless layers only graphene has been compared, whose work function it put 0.3 eV too low."}, "notes": ["Energies are for each Å² that the layer has in the crystal.", "The layer's values leave out spin–orbit coupling.", "The layer was relaxed with about 14 Å of vacuum between its images, keeping its symmetry, and wasn't tested for distortions or unstable vibrations. Its cell is converged to about 0.3% by its stress, with any steps made between relaxations in fixed cells.", "The space group and the ground state are the bulk crystal's, as are the sizes of the errors in the later notes, though their warnings about the method hold for the layer too."], "caution": "Some of these results are doubtful; see the notes after them.", "structure": {"free_layer": {"layer_group_in_its_standard_setting": "p-6m2", "cell": {"a": 4.556, "b": 4.556, "gamma": 120.0}, "columns": ["element", "x", "y", "height_Å"], "atoms": [["Ba", 0.0, 0.0, -2.02], ["Ba", 0.0, 0.0, 2.02], ["Cu", 0.3333, 0.6667, 0.0], ["Ga", 0.6667, 0.3333, 0.0]], "relaxed_in": "r²SCAN+rVV10"}, "bulk_crystal": {"cell": {"a": 4.48, "c": 26.152}, "sites": [["Ba", "3a", 0, 0, 0], ["Ba", "3a", 0, 0, 0.1626], ["Cu", "3a", 0, 0, 0.4146], ["Ga", "3a", 0, 0, 0.7479]], "relaxed_in": "r²SCAN+rVV10", "starting_structure": "a calculated one from the Alexandria database"}}, "values": {"exfoliation_energy_meV_per_Å2": 28.3, "exfoliation_energy_meV_per_atom": 123, "layer_band_gap_eV": 0.0, "layer_states_at_fermi_level_per_eV_per_atom": 0.2, "layer_band_overlap_eV": 0.23, "layer_work_function_eV": 2.41, "layer_magnetic_order": "none", "layer_thickness_between_outermost_nuclei_Å": 4.04, "layer_strain_when_freed_percent": 1.7, "layer_spacing_in_the_crystal_Å": 8.72, "shortest_contact_between_layers_Å": 5.16}, "ground_state": {"method": "r²SCAN+rVV10", "program": "dft", "energy_above_hull_meV_per_atom": 26, "magnetic_order": "none"}, "notes_on_the_results": {"notes": ["Those differ slightly, which adds to the error of any difference between the runs, and can by itself fail a check.", "The layer's bands overlap only slightly, and the method makes gaps too narrow, so the real layer may have one.", "The shortest contact between the crystal's layers is Ba–Ba, which may be partly a chemical bond, unlike those in the van der Waals crystals of our tests."]}, "run_times": {"this_property": ["r²SCAN+rVV10 single point (4 atoms, 1,352 k-points): 48 s on 4 vCPUs (AMD EPYC).", "r²SCAN+rVV10 single point (4 atoms, 1,352 k-points): 34 s on 16 vCPUs (AMD EPYC).", "r²SCAN+rVV10 single point, 4 runs (4 atoms, cell with vacuum): from 21 s (144 k-points) to 87 s (169 k-points, spin-polarised) on 4 vCPUs (AMD EPYC), summing to 3.7 min.", "r²SCAN+rVV10 relaxation in a fixed cell, 3 runs (4 atoms, 169 k-points, cell with vacuum): from 54 s (3 steps) to 80 s (4 steps) on 4 vCPUs (AMD EPYC), summing to 3.2 min.", "r²SCAN+rVV10 single point with band energies, 3 runs (4 atoms, 144 k-points, cell with vacuum): from 33 s (bands at 60 k-points) to 46 s (bands at 90 k-points) on 4 vCPUs (AMD EPYC), summing to 1.9 min.", "r²SCAN+rVV10 single point with band energies (4 atoms, 144 k-points, bands at 218 k-points, cell with vacuum): 19 s on 16 vCPUs (AMD EPYC).", "Together these used 52 vCPU-minutes."]}}